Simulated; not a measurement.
{"formula": "Sr2MgBiSb", "space_group": "Cmc2_1", "property": "self-trapping of a carrier as a small polaron", "of": {"carrier": "electron"}, "method": {"name": "r²SCAN+rVV10 supercell at one k-point, searched from several distortions in PBEsol, with the carrier's self-interaction avoided by taking its energy from an orbital of the distorted, neutral cell and its forces from a run with a twentieth of it", "program": "VASP 6.6.1, with our DFT code for the permittivities", "known_error": "In 34 cases in oxides and halides, of which only three were free holes, it agreed with measurement on whether a carrier traps itself."}, "notes": ["A starting distortion around a single atom was calculated for Sr, and for no other element.", "Only a few of the crystal's bonds and sites were distorted, so a trap elsewhere isn't ruled out.", "The values leave out spin–orbit coupling.", "The remaining notes are on the crystal's structure and ground state.", "Without spin–orbit coupling, the gap in r²SCAN+rVV10 of a compound of Pb, Bi or Po can be far wider than the real one, as it is in PbTe and Bi₂Te₃.", "With spin–orbit coupling a gap in r²SCAN+rVV10 is usually too narrow, so it needn't be nearer the real one than the gap without."], "values": {"trapping_energy_eV": 0.0}, "structure": {"cell": {"a": 4.822, "b": 18.128, "c": 7.845}, "sites": [["Sr", "4a", 0, 0.0262, 0], ["Sr", "4a", 0, 0.1993, 0.3149], ["Mg", "4a", 0, 0.4051, 0.1557], ["Bi", "4a", 0, 0.173, 0.7501], ["Sb", "4a", 0, 0.4371, 0.7875]], "relaxed_in": "r²SCAN+rVV10", "starting_structure": "a calculated one from the Open Quantum Materials Database"}, "ground_state": {"method": "r²SCAN+rVV10", "program": "our DFT code", "energy_above_hull_meV_per_atom": 0, "magnetic_order": "none"}, "notes_on_the_results": {"notes": ["The supercell has 50 atoms, and its images lie 12.2 Å apart. In that cell, at one mean-value k-point, away from Γ, VASP relaxed three starting distortions with PBEsol, in which none bound the electron, and then the likeliest of them with r²SCAN+rVV10. In r²SCAN+rVV10, at that k-point, the undistorted cell's lowest empty orbital is 64% on Sr, 16% on Bi, 11% on Sb and 8% on Mg, counting only what lies within spheres about the atoms, which would miss much of it if it is s-like.", "No self-trapped electron was found. From the likeliest starting structure it spread too far to count as localised in both functionals, even when the forces that it exerts on the atoms were artificially increased. So the trapping energy is given as 0. A large polaron, wider than the cell, isn't ruled out."]}, "run_times": {"this_property": ["Our DFT code, r²SCAN single point, 2 runs (10 atoms): 14 s (36 k-points) and 28 s (144 k-points) on 4 vCPUs (AMD EPYC).", "Our DFT code, r²SCAN single point with band energies, 2 runs (10 atoms, 36 k-points): 17 s (bands at 17 k-points) and 34 s (bands at 62 k-points) on 4 vCPUs (AMD EPYC).", "Our DFT code, r²SCAN DFPT Γ-point phonons, permittivity and Born charges with their ground state (10 atoms, 80 k-points, 270-point k-mesh for the density and further k-points of its own for the field's response): 1.7 min on 16 vCPUs (AMD EPYC)."]}}